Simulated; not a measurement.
{"formula": "RuBi4Br2", "space_group": "C2/m", "property": "orbital make-up of the electronic states", "method": {"name": "r²SCAN+rVV10, with Löwdin's projections of the states", "program": "our DFT code", "known_error": "In our tests on 61 crystals, our DFT code and VASP agreed within 0.05 eV on a centre and 1 point on a share nine times in ten, but another choice of orbitals often changes a share by 10 to 60% of itself, and typically moves a centre by 0.1 eV, or by 0.3 for an early metal's d and 0.7 for a metal's p."}, "notes": ["Our DFT code projects the states on free atoms' orbitals, made orthogonal by Löwdin's method, and our own script averages over energy, so counts and shares are approximate.", "A shell's centre is the mean energy of the middle 80% of its filled states, over all its element's atoms, and its marks are the means around their 10% and 90% points. Its count includes its share of the bonds, so a formally empty shell has one too.", "Energies are from the valence-band top, and states are counted down to −12 eV, or −17 for Bi 6s, Bi 6p and Br 4p. A shell may have gaps between its marks, so its centre is a mean and needn't be a level. Weight in a distant band can pull a mark far out, and the centre too.", "The shares of the highest filled and the lowest empty state are means over any states that are degenerate with them. Those within 0.3 eV can differ, since a flatter band nearby can outweigh that state.", "The rest of the states lies in shells that aren't named, such as most elements' outer s, or in no orbital, as between the atoms. Most metals' empty p shells aren't projected on, so their neighbours' counts and shares take in part of that weight.", "These states are calculated without spin–orbit coupling, which would split Bi 6p and Br 4p, and could mix or swap the make-up of the band edges.", "The remaining notes are on the crystal's structure and ground state.", "The ground state's two gaps alone don't show whether spin–orbit coupling has inverted the bands.", "Without spin–orbit coupling, the gap in r²SCAN+rVV10 of a compound of Pb, Bi or Po can be far wider than the real one, as it is in PbTe and Bi₂Te₃."], "structure": {"cell": {"a": 15.911, "b": 6.766, "c": 10.589, "beta": 129.49}, "sites": [["Ru", "4g", 0, 0.2092, 0], ["Bi", "4i", 0.0874, 0, 0.2843], ["Bi", "4i", 0.1723, 0, 0.0632], ["Bi", "4i", 0.3366, 0, 0.7788], ["Bi", "4i", 0.444, 0, 0.1377], ["Br", "4i", 0.1035, 0, 0.7274], ["Br", "4i", 0.3252, 0, 0.4288]], "relaxed_in": "r²SCAN+rVV10", "starting_structure": "a calculated one from the Materials Project"}, "values": {"filled_shells": {"Ru 4d": {"electrons_per_atom": 7.5, "centre_eV": -1.94, "lower_mark_eV": -4.2, "upper_mark_eV": -0.6}, "Bi 6s": {"electrons_per_atom": 1.9, "centre_eV": -10.39, "lower_mark_eV": -12.1, "upper_mark_eV": -5.1}, "Bi 6p": {"electrons_per_atom": 2.8, "centre_eV": -2.59, "lower_mark_eV": null, "upper_mark_eV": -0.6}, "Br 4p": {"electrons_per_atom": 5.4, "centre_eV": -2.92, "lower_mark_eV": -4.5, "upper_mark_eV": -1.5}}, "shares_within_0.3_eV_of_the_valence_band_top_percent": {"Ru 4d": 58, "Bi 6p": 36, "Br 4p": 2, "Bi 6s": 1, "the rest": 4}, "shares_within_0.3_eV_of_the_conduction_band_bottom_percent": {"Bi 6p": 69, "Ru 4d": 15, "Br 4p": 11, "Bi 6s": 1, "the rest": 5}, "shares_of_the_highest_filled_state_percent": {"Ru 4d": 75, "Bi 6p": 21, "Br 4p": 1, "the rest": 4}, "shares_of_the_lowest_empty_state_percent": {"Bi 6p": 70, "Ru 4d": 14, "Br 4p": 12, "the rest": 5}}, "ground_state": {"method": "r²SCAN+rVV10", "program": "our DFT code", "energy_above_hull_meV_per_atom": 0, "magnetic_order": "none"}, "notes_on_the_results": {"notes": ["Part of Bi 6p lies far down, among the s bands, which pull its lower mark down to −6.5 eV, so that isn't given as a value."]}, "run_times": {"this_property": ["Our DFT code, r²SCAN+rVV10 single point with density of states (14 atoms, 5×5×5 k-mesh, 10×10×10 k-mesh for the density of states): 91 s on 16 vCPUs (AMD EPYC)."]}}